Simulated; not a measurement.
{"molecule": "PdBr2", "what": "The cross section and rate for the ionisation of palladium dibromide by electrons, with its polarisability, in the gas", "formula": "Br2Pd", "about": "Each species is calculated as one molecule in vacuum, in its lowest form found. Molecules are chosen to fill series, and some have never been made.", "series": ["The ions of MBr2, in the gas", "The ions of PdX2, in the gas"], "method": {"structure": "The lowest form found of the neutral, a singlet, from starts that the learned potential OrbMol-v2 proposed. It was relaxed in ωB97X-D3(BJ), in PySCF.", "cross_section": "The binary-encounter-Bethe (BEB) model of Kim and Rudd (Phys. Rev. A 50, 3954), a formula with no fitted constant, on the binding and kinetic energies of Hartree–Fock orbitals from PySCF 2.15.1. Those are in def2-TZVP. The level with the largest share (62%) of the orbital that ωB97X-D3(BJ)'s ion lacks is moved to ωB97M-V's vertical ionisation energy, as is any that lies above that, and the others keep Hartree–Fock's energies, which are often too deep. The rates depend strongly on those levels, so they're rougher than the peak. It's the total over all the ions that a collision gives, but leaves out excitation followed by autoionisation. Orbitals of like energies are listed together. Atoms beyond Ne have that basis uncontracted, and SBKJC core potentials, after Huo and Kim (Chem. Phys. Lett. 319, 576). Ionisation from those cores is left out.", "on_G₀W₀'s_levels": "The same sum, on ωB97X-D3(BJ)'s orbitals in that basis, with their binding energies from PySCF's G₀W₀ (density-fitted, by analytic continuation), and with no level moved. Each estimates a band of the photoelectron spectrum, without spin–orbit coupling, though beyond about 20 eV a real band often breaks up into satellites. Levels that DFT puts deeper than 40 eV only keep DFT's energies, and are marked so. A level's make-up is Löwdin's, in the free atoms' orbitals.", "dipole_and_polarisability": "ωB97M-V without its VV10 term, in PySCF, with all electrons in x2c-TZVPPall and diffuse functions. The polarisability is the electronic part alone, from the dipole in small static fields."}, "checks_against_measurements": ["On 1 measured peak cross section of a transition metal's compound, BEB on Hartree–Fock's levels is off by 0.30 Å² (2.0%), but that is too few to judge. BEB on G₀W₀'s levels is off by 9.7%.", "The rates, and the cross sections away from the peak, aren't checked.", "On 23 measured first photoelectron bands of transition metals' compounds (mostly closed shells), G₀W₀ is off by a mean of 0.25 eV (2.6%) and at most 0.7 eV, which passes the limit of 5% that was set beforehand. Their deeper levels aren't checked.", "On 16 measured polarisabilities (of hydrides, halides, three metallocenes and OsO4), ωB97M-V is off by a mean of 0.31 Å³ (3.6%), which passes the limit of 6% that was set beforehand, as do its trends. It had no case like this one, so this counts as unchecked."], "doubts": ["Some of these results are doubtful; see the notes after them."], "vertical_ionisation_energy_eV": {"ωB97M-V": 9.76, "PBE0-D3(BJ)": 9.56, "r²SCAN-D4": 9.33, "B2GP-PLYP-D3(BJ)": 10.12, "CCSD(T)": 9.76}, "Hartree–Fock_orbitals_[binding_eV,kinetic_eV,electrons]": [[10.5, 26.8, 2, "moved to the ionisation energy"], [10.6, 20.8, 2], [11.1, 25.6, 2], [11.1, 28.7, 2], [11.6, 32.5, 2], [13.5, 39.7, 2], [14.8, 68.5, 2], [15.0, 76.7, 4], [16.4, 75.2, 2], [27.5, 14.4, 4], [71.4, 70.5, 6], [110.8, 44.7, 2]], "BEB_cross_section_Å²": {"10 eV": 0.0354, "12 eV": 0.781, "15 eV": 2.68, "20 eV": 5.79, "30 eV": 9.54, "50 eV": 12.3, "70 eV": 12.8, "100 eV": 12.3, "200 eV": 9.66, "500 eV": 5.68, "1000 eV": 3.44}, "its_peak": {"eV": 68, "Å²": 12.8}, "BEB_rate_coefficient_for_Maxwellian_electrons_m³_per_s": {"kT = 2 eV": {"value": 4.2e-16, "with_the_methods'_highest_and_lowest_ionisation_energies": [3.9e-16, 4.7e-16]}, "kT = 3 eV": {"value": 3.4e-15, "with_the_methods'_highest_and_lowest_ionisation_energies": [3.2e-15, 3.6e-15]}, "kT = 5 eV": {"value": 2.1e-14, "with_the_methods'_highest_and_lowest_ionisation_energies": [2e-14, 2.2e-14]}, "kT = 10 eV": {"value": 9.9e-14, "with_the_methods'_highest_and_lowest_ionisation_energies": [9.7e-14, 1e-13]}}, "on_G₀W₀'s_levels": {"G₀W₀_levels_[binding_eV,kinetic_eV,electrons,make-up]": [[9.7, 39.1, 2, "76% Br 4p, 24% Pd 4d"], [10.1, 42.6, 4, "68% Br 4p, 30% Pd 4d"], [10.3, 21.3, 2, "95% Br 4p"], [10.4, 56.5, 2, "56% Pd 4d, 39% Br 4p"], [12.1, 60.4, 4, "72% Pd 4d, 27% Br 4p"], [12.7, 42.3, 2, "56% Br 4p, 39% Pd 4d"], [13.0, 46.4, 2, "49% Br 4p, 47% Pd 4d"], [13.1, 58.2, 2, "72% Pd 4d, 28% Br 4p"], [23.8, 14.7, 4, "92% Br 4s"], [61.9, 70.8, 6, "100% Pd 4p", "DFT's"], [97.2, 45.4, 2, "99% Pd 4s", "DFT's"]], "BEB_cross_section_Å²": {"10 eV": 0.032, "12 eV": 1.1, "15 eV": 3.45, "20 eV": 6.85, "30 eV": 11.0, "50 eV": 14.1, "70 eV": 14.6, "100 eV": 14.0, "200 eV": 11.1, "500 eV": 6.49, "1000 eV": 3.93}, "its_peak": {"eV": 70, "Å²": 14.6}, "BEB_rate_coefficient_for_Maxwellian_electrons_m³_per_s": {"kT = 2 eV": 5.6e-16, "kT = 3 eV": 4.3e-15, "kT = 5 eV": 2.5e-14, "kT = 10 eV": 1.2e-13}, "agreement": "Its first level, at 9.73 eV, is 2% below ωB97M-V's vertical ionisation energy without its spin–orbit shift. Its peak is 14% above that on Hartree–Fock's levels, and its rate at kT = 3 eV is 26% above theirs."}, "in_ωB97M-V": {"dipole_moment_D": 3.27, "mean_polarisability_Å³": 11.8}, "atoms_in_ωB97X-D3(BJ)_Å": "Pd 0.000 0.000 0.000; Br -2.094 -0.884 0.301; Br 0.642 -1.681 -1.421", "notes_on_the_results": {"doubts": ["In the reference determinant of CCSD(T), PdBr2⁺ at the neutral's structure is a mixture of spins (⟨S²⟩ is 1.13, against 0.75 for a pure doublet), which makes CCSD(T) and B2GP-PLYP-D3(BJ) less sure."]}, "run_times": ["ωB97X-D3(BJ) relaxations of a neutral species, with its vibrations, and its single points in four functionals and with spin–orbit coupling, and its ions at that structure, its Hartree–Fock orbitals and its dipole in small fields, in PySCF (3 atoms): 530 s on 4 vCPUs (AMD EPYC).", "ωB97X-D3(BJ) single points of a neutral and its cation, with the neutral's Hartree–Fock orbitals and G0W0 levels, in PySCF (3 atoms): 75 s on 4 vCPUs (AMD EPYC)."]}